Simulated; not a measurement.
{"what": "One Ar atom of 50 eV hits amorphous SiO₂ with 1.4 free OH per nm², along the normal, as an ion from a plasma would", "aimed_at": "point 1 of an evenly scattered sequence", "series": "Other records change one of the energy, the projectile, the angle, the aim and the surface.", "method": "Born–Oppenheimer dynamics on r²SCAN forces from plane-wave PAW DFT in VASP, at a cutoff of 400 eV, with the PAW files O_GW_new, Si_GW, H_GW and Ar_GW, the Γ point, Gaussian smearing of 0.08 eV and no dipole correction. Our script moved the atoms by velocity Verlet, with a varying time step. The slab was relaxed in r²SCAN, to forces of 0.12 eV/Å, and starts at rest, with no thermal or zero-point motion. The Ar arrives as a neutral atom with 50 eV far from the surface, and stands for an ion that has been neutralised on its way in. The atoms at the slab's back are on weak springs, with friction and a mass of at least 16 daltons, so that they take up the shock as a deep solid would. Atoms over 6.8 Å to the side of the first contact have a weaker friction, which takes up what would have spread sideways, unless the projectile has touched them or they're off their sites. Spin-polarised states are tried as atoms come loose. They're also tried every 70 steps while a bond is broken. From 107 fs on, up to 32 more trials come every four steps while a recoil of B, C, N, O, S, Se, Mo or W that has been torn from its bonds has no moment, or has come back with a high spin (when a lower one is tried), and up to 20 of them every ten steps while a bond is broken and there's no spin. A torn recoil counts as loose. If a trial's state is lower, and the atom or group that gains the moment is loose, that gets the difference back as motion, having been pulled back by too high a state. Otherwise the difference is lost. Whatever comes clear of the slab is taken out of the cell, and its energy is corrected for the rest of its way by calculating it and the slab apart. The run ends 60 fs after the last atom had 1 eV or was on its way out, or at a limit of time or steps. It goes on for up to 510 fs after the hardest collision while a halogen, or a projectile heavier than He, is driven in and most of the energy is potential, since it may then rebound. If a bond has changed, an atom other than H is over 2 Å from its place, or the slab has gained or lost an atom, it's then relaxed with its back held, which is a sudden quench.", "surface": "The slab was cut from a glass that the learned potential PET-MAD-S 1.6 quenched from the melt, and that r²SCAN+rVV10 relaxed to zero stress. Its lower part is held, and the cut bonds there are capped with H or OH. That potential chose which silanols to condense, and annealed the top, and r²SCAN+rVV10 then chose among several forms. This is one patch of 1.5 nm² of one glass, whose sites differ from each other and from other patches'. It has strained small rings, and hollows about 5 Å deep. Its two silanols are a vicinal pair, with no hydrogen bond. One top Si is strongly flattened, and may be unusually reactive. For this impact it was repeated sideways, to 2 times the area. The cell is Si₅₈O₁₁₆H₁₆, over 290 Å², and 10.0 Å thick. Here only 38 atoms count as its back, and the rest are free.", "known_errors": "This is one trajectory, and no yield or mean. The first collision changes smoothly with the aim and the energy, but what leaves and what damage stays can change wholly with a shift of a few tenths of an Å, as a real surface's vibrations would bring. The surface is undamaged, where one under a plasma is soon disordered. The electrons stay in their ground state, so an ion's neutralisation energy and any heating of the electrons are left out. Along the part of its path that lies no more than 1 Å outside the slab, Lindhard and Scharff's formula puts the projectile's loss to them at 2.4 eV (5% of its energy), which is only a rough guide for so slow an atom, and ignores the slab's gap, which should lessen it. The usual cells' sizes and frictions were tested with the learned potential NEP89 and a ZBL repulsion, on 780 impacts of Ar at 25 to 75 eV on 13 surfaces, against cells of about 800 to 1,500 atoms, which for the amorphous ones were wider but no deeper. The projectile's fate was the same in 97%, and the energy that it kept differed by a mean 0.4% of the impact's. Where either cell lost an atom off its top, both lost as many in about 70%. The counts of broken bonds differed by 28% of their mean. This sort of impact hasn't been checked against measurements.", "doubts": ["Some of these results are doubtful; see the notes after them."], "depths": "Depths count down from the host's top, which is the highest atom of its own elements in the slab at rest, outside any loose molecule, and are negative above that. Bonds are judged by distance.", "first_atoms_near_the_line_of_flight_in_r²SCAN": [{"atom": "O", "depth_Å": 0.64, "off_the_line_by_Å": 0.34, "bonded_to": "2 Si", "its_shortest_bond_Å": 1.64, "Bader_charge_e": -1.59}, {"atom": "Si", "depth_Å": 1.21, "off_the_line_by_Å": 1.46, "bonded_to": "4 O", "its_shortest_bond_Å": 1.63, "Bader_charge_e": 3.21}, {"atom": "Si", "depth_Å": 1.16, "off_the_line_by_Å": 1.74, "bonded_to": "4 O", "its_shortest_bond_Å": 1.62, "Bader_charge_e": 3.22}, {"atom": "O", "depth_Å": 2.79, "off_the_line_by_Å": 1.17, "bonded_to": "2 Si", "its_shortest_bond_Å": 1.6, "Bader_charge_e": -1.62}], "the_hardest_collision": {"about": "The step with the greatest force on the projectile, before anything had left. Its potential energy counts from the slab at rest and the projectile far away, and is a single point in each method on r²SCAN's structures.", "fs": 16.8, "depth_Å": -0.36, "nearest_atom": "O", "distance_Å": 1.42, "r²SCAN_force_eV_per_Å": 33.8, "the_projectile's_kinetic_energy_eV": 24.46, "potential_energy_eV": {"r²SCAN": 16.64, "r²SCAN+rVV10": 16.52, "PBEsol": 15.68, "RPBE": 16.87}, "the_methods'_spread": "1.19 eV, which is 2% of the impact's energy"}, "starting_structure": {"about": "36 atoms at and beneath the first contact, relaxed in r²SCAN. All places are in Cartesian Å, with x and y from the aim, and z from the host's top. The line of flight crosses x = y = 0 at z = 2.08.", "cell": [[11.864, 12.041, 0.0], [-12.232, 12.041, 0.0], [0.0, 0.0, 24.0]], "r²SCAN_gap_on_these_k-points_eV": 5.86, "atoms": ["H 4.17 0.26 0.15", "O 4.64 1.09 0.00", "O -0.26 2.53 -0.36", "H -0.20 3.49 -0.50", "O 4.70 3.59 -0.55", "O 0.34 0.05 -0.64", "O 1.33 -2.35 -0.69", "O 2.31 2.00 -0.81", "Si 3.93 2.18 -0.97", "O -1.27 -2.51 -0.99", "O -2.42 -5.01 -1.08", "Si 0.76 1.56 -1.16", "Si 0.03 -1.46 -1.21", "O 2.95 -4.78 -1.60", "O 0.35 -4.40 -1.65", "Si 1.81 -3.58 -1.69", "Si -1.27 -4.01 -1.71", "O 4.24 1.94 -2.58", "O 2.66 -2.59 -2.70", "O -0.20 -1.15 -2.79", "O 0.59 1.72 -2.79", "O -1.62 -4.15 -3.35", "O -1.20 3.53 -3.41", "Si 0.19 2.83 -3.90", "Si -2.58 4.18 -3.97", "O 1.39 3.92 -3.98", "Si 2.94 -1.91 -4.14", "O 4.29 -1.02 -4.16", "O 0.57 -3.23 -4.20", "Si 0.23 -1.64 -4.25", "Si -0.39 -4.51 -4.36", "O -3.61 2.99 -4.38", "O 1.67 -0.95 -4.55", "O -0.95 -1.48 -5.32", "O -0.01 2.28 -5.41", "O -3.10 -0.32 -6.02"]}, "notes_on_the_results": {"doubts": ["The total energy rose by up to 1.09 eV (2% of the impact's energy)."]}, "run_times": ["r²SCAN relaxation in VASP, 2 runs (190 atoms): 3,736 to 6,048 s each on 32 vCPUs (Intel Xeon).", "single points of a free atom or molecule in VASP, in several spin states (r²SCAN), 2 runs (1 atoms): 32 to 85 s each on 16 vCPUs (AMD EPYC).", "a leg of a r²SCAN trajectory in VASP, 18 runs (191 atoms): 6,651 to 20,427 s each on 32 vCPUs (AMD EPYC, Intel Xeon).", "single points in VASP (r²SCAN, r²SCAN+rVV10, PBEsol, RPBE), 2 runs (190 to 191 atoms): 674 to 709 s each on 32 vCPUs (AMD EPYC, Intel Xeon).", "single points of a free atom or molecule in VASP, in several spin states (r²SCAN, r²SCAN+rVV10, PBEsol, RPBE) (1 atoms): 54 s on 16 vCPUs (AMD EPYC).", "r²SCAN single point in VASP, with Bader's charges by critic2 (190 atoms): 335 s on 32 vCPUs (AMD EPYC)."]}